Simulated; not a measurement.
{"formula": "AgMg2InS4", "space_group": "I-42m", "property": "point defect", "of": {"defect": "S vacancy"}, "method": {"name": "HSE06 supercell at one k-point, with the atoms held where r²SCAN left them after a search in PBEsol, and corrected for its size", "program": "VASP 6.6.1, with our DFT code for the band gap and the permittivities, and pydefect 0.10.1 for the correction", "known_error": "Seven anion vacancies' levels were 0.5 eV from measured ones on average."}, "notes": ["Charges from +2 to 0 were calculated, in a supercell of 48 atoms whose images lie 10.8 Å apart. There, at one mean-value k-point, away from Γ, VASP relaxed seven defect structures with PBEsol, and then, with r²SCAN, the best at each charge that the defect held. A relaxation stops, often at its first step in the second functional, once it is predicted to gain under 4 meV more in the first or 8 meV in the second, and that gain is counted. One that runs out of steps may have up to 50 meV left. The size correction (after Kumagai and Oba) uses a static permittivity of 7.4 to 7.6 by axis.", "The remaining notes are on the crystal's structure and ground state.", "r²SCAN puts Cu's and Ag's filled d levels too high, so such a compound's gap is typically 0.6 to 1.1 eV too narrow, and can close."], "caution": "Some of these results are doubtful; see the notes after them.", "structure": {"cell": {"a": 5.797, "c": 11.238}, "sites": [["Ag", "2a", 0, 0, 0], ["Mg", "4d", 0, 0.5, 0.25], ["In", "2b", 0, 0, 0.5], ["S", "8i", 0.2429, 0.2429, 0.3698]], "relaxed_in": "r²SCAN", "starting_structure": "a calculated one from the Alexandria database"}, "values": {"host_band_gap_eV": 2.82, "stable_charges": [2, 0], "further_charges_may_be_stable": true, "transition_levels": [{"charges": "+2/0", "above_valence_band_eV": 1.2, "below_conduction_band_eV": 1.62}]}, "ground_state": {"method": "r²SCAN", "program": "our DFT code", "energy_above_hull_meV_per_atom": 15, "magnetic_order": "none"}, "notes_on_the_results": {"notes": ["VASP then ran HSE06 on three of the defect's structures and on the perfect cell, with the atoms held. Those are the states that were stable in r²SCAN or might become so, and the hybrid hasn't tested any other charge. The valence-band top is the perfect cell's highest level, moved by r²SCAN's step from its k-point to the true top, and the gap of 2.8 eV is HSE06's by our DFT code.", "As the Fermi level rises through the gap, the defect's charge goes from +2 to 0. (+2/0) lies 1.20 eV above the valence-band top and 1.62 eV below the conduction-band bottom. It takes more than one electron at once (negative U), and there the charge +1 lies 0.22 eV higher. No negative state was found to be stable in the gap.", "Counting from the valence-band top, the study from r²SCAN's energies, in the same gap, has (+2/0) at 1.07 eV.", "At a charge of +2, its 2 nearest Mg (at first 2.45 Å away) move about 0.7 Å outwards, its nearest In (at first 2.47 Å away) moves about 0.75 Å outwards, and its nearest Ag (at first 2.57 Å away) moves about 0.6 Å outwards. At a charge of 0, its 2 nearest Mg (at first 2.45 Å away) move by under 0.05 Å on average, its nearest In (at first 2.47 Å away) moves about 0.55 Å inwards, and its nearest Ag (at first 2.57 Å away) moves about 0.85 Å inwards.", "No run was made at a negative charge, since the search stops where PBEsol shows no level of the defect's own for more electrons, so such a state isn't ruled out.", "HSE06 often makes so wide a gap too narrow, by a few tenths of an eV or, in the widest, by over 2 eV, so levels may lie further from one edge or both than is given, and one just inside the true gap may be missed."]}, "run_times": {"this_property": ["Our DFT code, r²SCAN single point (8 atoms, 75 k-points): 7 s on 4 vCPUs (AMD EPYC).", "Our DFT code, HSE06 single point (8 atoms, 75 k-points): 27 s on 16 vCPUs (AMD EPYC).", "Our DFT code, r²SCAN single point with band energies (8 atoms, 5×5×5 k-mesh, bands at 4 k-points): 8 s on 4 vCPUs (AMD EPYC).", "Our DFT code, r²SCAN DFPT Γ-point phonons, permittivity and Born charges with their ground state (8 atoms, 75 k-points, further k-points of its own for the field's response): 19 s on 16 vCPUs (AMD EPYC).", "pydefect, finite-size charge corrections, 8 runs: 2 to 3 s each on 4 vCPUs, summing to 20 s.", "Its runs, timed or not, include those on the perfect crystal, and the semilocal search for the defect's structures."]}}